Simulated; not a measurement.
{"formula": "RbBH4", "space_group": "F-43m", "property": "formation and cohesive energy", "units": {"formation energy": "eV per atom", "cohesive energy": "eV per atom"}, "notes": ["These energies are for 0 K, without zero-point motion, and without spin–orbit coupling unless their method names it.", "The starting structure is a calculated one from the Materials Project, with 6 atoms in the primitive cell.", "At room temperature it is cubic, with its BH₄ ions oriented at random. This is an ordered cubic model, in which they all have the same orientation.", "A method without structure_from relaxed the crystal itself. Its time sums all of its runs on this crystal, with any search of magnetic orders. A method with structure_from starts from that ground state, whose runs its time leaves out, and so does one with relaxed_again_from, which then relaxes the crystal by its own method. Runs on elements and free atoms, which many crystals share, are mostly left out too. Machines differ, so like runs' times can differ severalfold. K-points are counted before symmetry."], "calculated": {"the local density approximation": [{"method": "LDA", "program": "our DFT code", "notes": ["Its PAW files were made for PBE, and in tests two programs' LDA formation energies typically differed by 0.01 eV per atom, and by 0.02 in oxides."], "values": {"formation energy": -0.469}, "vCPU_hours": 0.042, "longest_run": "Our DFT code, LDA relaxation (6 atoms, 5×5×5 k-mesh, 6 steps): 5 s on 4 vCPUs (Intel Xeon)"}], "GGAs": [{"method": "AM05", "program": "VASP 6.6.1", "notes": ["H₂ and N₂ may have been run in smaller boxes in this functional, which moves their energies by about 4 and 3 meV per atom."], "values": {"formation energy": -0.35}}, {"method": "BLYP", "program": "our DFT code", "values": {"formation energy": -0.448}, "vCPU_hours": 0.051, "longest_run": "Our DFT code, BLYP relaxation (6 atoms, 5×5×5 k-mesh, 4 steps): 8 s on 4 vCPUs (Intel Xeon)"}, {"method": "PBE", "program": "our DFT code", "values": {"formation energy": -0.396}, "vCPU_hours": 0.059, "longest_run": "Our DFT code, PBE relaxation (6 atoms, 432 k-points, 2 steps): 9 s on 4 vCPUs (Intel Xeon)"}, {"method": "PBEsol", "program": "our DFT code", "values": {"formation energy": -0.399}, "vCPU_hours": 0.048, "longest_run": "Our DFT code, PBEsol relaxation (6 atoms, 5×5×5 k-mesh, 6 steps): 5 s on 4 vCPUs (Intel Xeon)"}, {"method": "revPBE", "program": "our DFT code", "values": {"formation energy": -0.362}, "vCPU_hours": 0.05, "longest_run": "Our DFT code, revPBE single point (6 atoms, 5×5×5 k-mesh, spin-polarised): 5 s on 4 vCPUs (Intel Xeon)"}, {"method": "RPBE", "program": "our DFT code", "values": {"formation energy": -0.369}, "vCPU_hours": 0.047, "longest_run": "Our DFT code, RPBE relaxation (6 atoms, 5×5×5 k-mesh, 7 steps): 5 s on 4 vCPUs (Intel Xeon)"}], "GGAs with dispersion forces": [{"method": "BEEF-vdW", "program": "VASP 6.6.1", "values": {"formation energy": -0.4}}, {"method": "optB86b-vdW", "program": "VASP 6.6.1", "values": {"formation energy": -0.42}}, {"method": "optB88-vdW", "program": "VASP 6.6.1", "values": {"formation energy": -0.453}}, {"method": "PBE+D3", "program": "our DFT code", "values": {"formation energy": -0.422}, "vCPU_hours": 0.053, "longest_run": "Our DFT code, PBE+D3 single point with band energies (6 atoms, 5×5×5 k-mesh, bands at 6 k-points): 8 s on 4 vCPUs (Intel Xeon)"}, {"method": "rev-vdW-DF2", "program": "VASP 6.6.1", "values": {"formation energy": -0.406}}, {"method": "revPBE+D3", "program": "our DFT code", "values": {"formation energy": -0.403}, "vCPU_hours": 0.046, "longest_run": "Our DFT code, revPBE+D3 single point (6 atoms, 5×5×5 k-mesh, spin-polarised): 4 s on 4 vCPUs (Intel Xeon)"}, {"method": "rVV10", "program": "VASP 6.6.1", "values": {"formation energy": -0.441}}, {"method": "vdW-DF-cx", "program": "VASP 6.6.1", "values": {"formation energy": -0.394}}, {"method": "vdW-DF2", "program": "VASP 6.6.1", "values": {"formation energy": -0.492}}, {"method": "vdW-DF3-opt2", "program": "VASP 6.6.1", "values": {"formation energy": -0.417}}], "meta-GGAs": [{"method": "LAK", "program": "VASP 6.6.1", "values": {"formation energy": -0.491}}, {"method": "MS2", "program": "VASP 6.6.1", "values": {"formation energy": -0.478}}, {"method": "revTPSS", "program": "VASP 6.6.1", "notes": ["In our tests this functional took one or more elements, which it isn't run on, to energies that seem too low by over 0.1 eV per atom. A compound could do the same."], "values": {"formation energy": -0.412}}, {"method": "r²SCAN", "program": "our DFT code", "values": {"formation energy": -0.451, "cohesive energy": 3.16}, "vCPU_hours": 0.062, "longest_run": "Our DFT code, r²SCAN single point (6 atoms, 5×5×5 k-mesh, spin-polarised): 8 s on 4 vCPUs (Intel Xeon)"}, {"method": "r²SCAN", "program": "VASP 6.6.1", "values": {"formation energy": -0.451, "cohesive energy": 3.16}}, {"method": "r²SCAN+D3", "program": "our DFT code", "values": {"formation energy": -0.464}, "vCPU_hours": 0.052, "longest_run": "Our DFT code, r²SCAN+D3 single point (6 atoms, 5×5×5 k-mesh, spin-polarised): 6 s on 4 vCPUs (Intel Xeon)"}, {"method": "r²SCAN+D4", "program": "our DFT code", "values": {"formation energy": -0.454}, "vCPU_hours": 0.056, "longest_run": "Our DFT code, r²SCAN+D4 single point with band energies (6 atoms, 5×5×5 k-mesh, bands at 47 k-points): 10 s on 4 vCPUs (Intel Xeon)"}, {"method": "r²SCAN+rVV10", "program": "our DFT code", "values": {"formation energy": -0.457, "cohesive energy": 3.2}, "vCPU_hours": 0.051, "longest_run": "Our DFT code, r²SCAN+rVV10 relaxation (6 atoms, 5×5×5 k-mesh, 6 steps): 6 s on 4 vCPUs (Intel Xeon)"}], "hybrid functionals": [{"method": "B3LYP", "program": "our DFT code", "values": {"formation energy": -0.478}, "vCPU_hours": 0.17, "longest_run": "Our DFT code, B3LYP relaxation (6 atoms, 4×4×4 k-mesh, 6 steps): 19 s on 16 vCPUs (Intel Xeon)"}, {"method": "HSE06", "program": "our DFT code", "values": {"formation energy": -0.418}, "vCPU_hours": 0.12, "longest_run": "Our DFT code, r²SCAN single point (6 atoms, 5×5×5 k-mesh, spin-polarised): 8 s on 4 vCPUs (Intel Xeon)"}, {"method": "HSE06+D3", "program": "our DFT code", "values": {"formation energy": -0.451}, "vCPU_hours": 0.12, "longest_run": "Our DFT code, HSE06+D3 relaxation (6 atoms, 4×4×4 k-mesh, 5 steps): 8 s on 16 vCPUs (AMD EPYC)"}, {"method": "HSEsol", "program": "our DFT code", "values": {"formation energy": -0.427}, "vCPU_hours": 0.12, "longest_run": "Our DFT code, r²SCAN single point (6 atoms, 5×5×5 k-mesh, spin-polarised): 8 s on 4 vCPUs (Intel Xeon)"}, {"method": "PBE0", "program": "our DFT code", "values": {"formation energy": -0.423}, "vCPU_hours": 0.13, "longest_run": "Our DFT code, r²SCAN single point with band energies (6 atoms, 5×5×5 k-mesh, bands at 47 k-points): 10 s on 4 vCPUs (Intel Xeon)"}, {"method": "r²SCAN0", "program": "our DFT code", "values": {"formation energy": -0.461}, "vCPU_hours": 0.13, "longest_run": "Our DFT code, r²SCAN single point (6 atoms, 5×5×5 k-mesh, spin-polarised): 8 s on 4 vCPUs (Intel Xeon)"}, {"method": "r²SCANh", "program": "our DFT code", "values": {"formation energy": -0.455}, "vCPU_hours": 0.12, "longest_run": "Our DFT code, r²SCAN single point (6 atoms, 5×5×5 k-mesh, spin-polarised): 8 s on 4 vCPUs (Intel Xeon)"}]}, "without_a_value": [{"methods": ["SCAN in VASP"], "why": "Our set-up doesn't run it."}, {"methods": ["OFR2 in VASP"], "why": "Our set-up doesn't run it."}]}